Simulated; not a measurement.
{"formula": "MnFeCo6", "space_group": "Amm2", "property": "plasma frequency and Fermi velocity", "method": {"name": "r²SCAN", "program": "The DFT code and BoltzTraP2 26.3.1", "known_error": "In our tests on 28 metals, its plasma frequencies missed the measured ones by 13% in the median and were mostly too high, most of all in the magnets Fe and FeSn, at 1.7 and 2.6 times the measured."}, "notes": ["BoltzTraP2 interpolated the bands from 943 irreducible k-points. The sums over the Fermi surface are at 300 K, without spin–orbit coupling. The plasma frequency is Drude's, unscreened. All electrons are taken to have one mean free path λ, which isn't calculated. Correlations that make electrons heavier are left out.", "These are the figures of the magnetic order that is given, and can change much with that order.", "The remaining notes are on the crystal's structure and ground state.", "r²SCAN puts the magnetic metals Cr, Fe and Co too low in energy beside many of their compounds, so one that has been made can seem unstable, most of all where that element is among its competing phases.", "r²SCAN can give a metal moments that are too large, or that the real one lacks, and can choose the wrong order."], "structure": {"cell": {"a": 4.004, "b": 5.676, "c": 7.995}, "sites": [["Mn", "2a", 0, 0, 0], ["Fe", "2b", 0.5, 0, 0.2492], ["Co", "2a", 0, 0, 0.5029], ["Co", "2b", 0.5, 0, 0.7514], ["Co", "4d", 0, 0.2493, 0.25], ["Co", "4e", 0.5, 0.2436, 0.5016]], "relaxed_in": "r²SCAN", "starting_structure": "a calculated one from the Alexandria database"}, "values": {"plasma_frequency_eV": 6.56, "rms_fermi_velocity_1e5_m_per_s": 5.25, "resistivity_times_mean_free_path_1e-16_ohm_m2": 7.84, "lowest_plasma_frequency_eV": 6.31, "highest_plasma_frequency_eV": 6.72, "resistivity_times_mean_free_path_along_best_axis_1e-16_ohm_m2": 7.23, "resistivity_times_mean_free_path_along_worst_axis_1e-16_ohm_m2": 9.33, "spin_polarisation_of_current_percent": 62}, "ground_state": {"method": "r²SCAN", "program": "dft", "energy_above_hull_meV_per_atom": 10, "magnetic_order": "ferromagnetic"}, "notes_on_the_results": {"notes": ["The plasma frequency is 6.72 eV along b, 6.63 along c and 6.31 along a, with a root mean square of 6.56.", "The resistivity times λ is 7.23 × 10⁻¹⁶ Ω m² along c, 7.29 along b and 9.33 along a, with a harmonic mean of 7.84.", "The mean plasma frequency is 5.90 eV for the majority spin and 2.85 eV for the minority spin, which add in squares. In these sums the two spins have 0.14 and 0.54 states per eV and atom, with root-mean-square velocities of 10.4 and 2.56 × 10⁵ m/s. With one relaxation time, the current's spin polarisation is 62%, in favour of the majority spin."]}, "run_times": {"this_property": ["r²SCAN single point with band energies, 7 runs (8 atoms, 864 k-points, spin-polarised): from 29 s (bands at 144 k-points) to 44 s (bands at 360 k-points) on 16 vCPUs (AMD EPYC), summing to 4.4 min.", "BoltzTraP2, band interpolation and Boltzmann transport, 3 runs (8 atoms): from 31 s (13 bands, 360 irreducible k-points) to 34 s (14 bands, 144 irreducible k-points) on 4 vCPUs (Intel Xeon), summing to 96 s.", "Together these used 77 vCPU-minutes."]}}